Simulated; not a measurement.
{"formula": "CH6CaN2O10Re2", "space_group": "P-1", "property": "band gap", "method": {"name": "HSE06, without phonons or spin–orbit coupling, but for the values that name the coupling", "program": "dft"}, "notes": ["HSE06's band edges were sought on its k-mesh, at points where the ground state's bands lie at or near their edges, and where its own levels pointed to a narrower gap. So a place that symmetry doesn't fix is usually taken from those bands, and is only rough.", "The change that spin–orbit coupling makes to the gap is from HSE06 made self-consistent with it.", "Coordinates of k are in the reciprocal axes of the conventional cell."], "values": {"band_gap_eV": 4.79, "gap_type": "indirect", "valence_top_at": "zone-boundary point k = (0, 0.5, −0.5)", "conduction_bottom_at": "zone-boundary point k = (0.5, 0, −0.5)", "least_direct_gap_eV": 4.83, "least_direct_gap_at": "near k = (0.17, 0.33, −0.37)", "band_gap_with_spin_orbit_eV": 4.77, "least_direct_gap_with_spin_orbit_eV": 4.8}, "structure": {"cell": {"a": 7.212, "b": 8.977, "c": 8.897, "alpha": 110.88, "beta": 90.24, "gamma": 105.15}, "sites": [["Ca", "2i", 0.075, 0.2169, 0.4851], ["Re", "2i", 0.2141, 0.6677, 0.8328], ["Re", "2i", 0.3418, 0.618, 0.3541], ["C", "2i", 0.2572, 0.1215, 0.7604], ["O", "2i", 0.1272, 0.7619, 0.7215], ["O", "2i", 0.123, 0.0649, 0.6453], ["O", "2i", 0.0995, 0.4563, 0.7543], ["O", "2i", 0.1715, 0.7585, 0.0312], ["O", "2i", 0.2184, 0.4698, 0.4278], ["O", "2i", 0.2312, 0.0933, 0.2607], ["O", "2i", 0.2499, 0.7881, 0.4266], ["O", "2i", 0.3159, 0.5396, 0.1464], ["O", "2i", 0.4163, 0.3211, 0.5759], ["O", "2i", 0.4614, 0.7039, 0.8252], ["N", "2i", 0.24, 0.2306, 0.9034], ["N", "2i", 0.4196, 0.0732, 0.7405], ["H", "2i", 0.1288, 0.2807, 0.9108], ["H", "2i", 0.1835, -0.0169, 0.1783], ["H", "2i", 0.3509, 0.2899, 0.9922], ["H", "2i", 0.3343, 0.1574, 0.2199], ["H", "2i", 0.4256, 0.983, 0.6349], ["H", "2i", 0.4665, 0.8775, 0.1738]], "relaxed_in": "r²SCAN+rVV10", "starting_structure": "a calculated one from the Materials Project"}, "ground_state": {"method": "r²SCAN+rVV10", "program": "dft", "energy_above_hull_meV_per_atom": 41, "band_gap_eV": 3.76, "band_gap_with_spin_orbit_eV": 3.74, "magnetic_order": "none"}, "notes_on_the_results": {"on_the_method": {"known_error": "In our tests on 35 oxides of early transition metals to which it gave over 4 eV, HSE06's gap was always wider than the measured one, mostly an edge of absorption, by 1.0 eV on average."}}, "run_times": {"this_property": ["HSE06 single point with band energies, 2 runs (44 atoms): 29 s (8 k-points, bands at 4 k-points) and 43 s (12 k-points, bands at 8 k-points) on 16 vCPUs (AMD EPYC).", "HSE06+SOC single point with band energies (44 atoms, 8 k-points, bands at 4 k-points): 2.0 min on 32 vCPUs (AMD EPYC).", "Together these used 83 vCPU-minutes."]}}